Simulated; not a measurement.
{"formula": "LaFeO3", "space_group": "Pnma", "property": "relaxed structure and ground state", "method": {"name": "PBE0", "program": "dft", "in_general": "The crystal is relaxed with density functional theory in a plane-wave PAW code, using PBE0, a hybrid functional with a quarter of exact exchange, with spin. DFT starts from a learned potential's guess (PET-MAD or PET-OMat) where that lies near the starting structure, and from the starting structure too where the guess goes far. A few collinear magnetic orders are tried wherever a moment survives, and the relaxation keeps the starting symmetry unless such an order lowers it. All this is at 0 K, for perfectly ordered crystals, without zero-point energy, spin–orbit coupling, a Hubbard U or long-range dispersion forces. Here r²SCAN relaxes each crystal first and searches its magnetic orders. PBE0 then relaxes it again on a coarser k-mesh, and its energy is corrected to the usual mesh by the change that r²SCAN shows between the two. In HSE06, where we tested it, that leaves an error of about 2 meV per atom in an insulator, and up to 20 in a metal. Where both functionals give a crystal no moments and a gap of over 0.15 eV, and r²SCAN shows that the coarser mesh displaces its structure, that is corrected in the same way."}, "structure": {"cell": {"a": 5.582, "b": 7.843, "c": 5.534}, "sites": [["La", "4c", 0.0358, 0.25, 0.4921], ["Fe", "4a", 0, 0, 0], ["O", "4c", 0.4824, 0.25, 0.5777], ["O", "8d", 0.214, 0.5415, 0.7148]], "relaxed_in": "PBE0", "starting_structure": "a measured one from the Crystallography Open Database", "before_relaxation": {"space_group": "Pnma", "cell": {"a": 5.565, "b": 7.852, "c": 5.555}, "sites": [["La", "4c", 0.0289, 0.25, 0.4933], ["Fe", "4a", 0, 0, 0], ["O", "4c", 0.486, 0.25, 0.5741], ["O", "8d", 0.2173, 0.5394, 0.7182]]}}, "values": {"volume_Å3_per_atom": 12.11, "density_g_per_cm3": 6.65, "formation_energy_eV_per_atom": -2.76, "band_gap_eV": 4.4, "least_direct_gap_eV": 4.4, "magnetic_order": "antiferromagnetic", "net_spin_moment_μB_per_formula_unit": 0.0, "largest_atomic_spin_moment_μB": 3.98}, "measured": ["Measured at 275 K: a = 5.565 Å, b = 7.852 Å and c = 5.555 Å (Dixon et al., Journal of Solid State Chemistry, 2015; COD 1561805). The relaxed volume is 0.2% smaller. In the measured cell, the relaxed fractional coordinates put every atom within 0.04 Å of its measured place."], "notes_on_the_results": {"notes": ["Relaxed LaFeO₃: space group Pnma, 20 atoms in the primitive cell, 12.11 Å³ per atom, 6.65 g/cm³", "Neighbours: La has 10 O (8 at 2.40 to 2.78 and 2 at 3.13 to 3.17 Å) [2 more O at 3.33 Å]. Fe has 6 O (4 at 2.01 and 2 at 2.02 Å) [FeO₆ octahedron]. O1 has 2 Fe at 2.01 Å (155° apart) and 4 La (2 at 2.40 to 2.54 and 2 at 3.13 to 3.17 Å). O2 has 2 Fe at 2.01 and 2.02 Å (155° apart) and 3 La (1 at 2.44, 1 at 2.64 and 1 at 2.78 Å). The shortest La–Fe distance is 3.25 Å, La–La 3.87 Å and Fe–Fe 3.92 Å.", "Formation energy: −2.760 eV per atom, from double hcp La (space group P6_3/mmc), ferromagnetic bcc Fe (space group Im-3m) and O₂ molecules.", "Magnetism: antiferromagnetic, with no net moment. Spins are opposed in all of the Fe–Fe pairs at 3.93 Å and in none at 5.53 Å. The spins form alternating (110) layers, 2.3 Å apart. The pairs that O bridges at over 140° are Fe–O–Fe at 3.93 Å (155°), all opposed. The moments within atomic spheres, whose radii are about 0.4 of each atom's shortest bond and so grow with it, are Fe ±3.98 μB. r²SCAN searched the magnetic orders from 18 collinear starts, and its best with opposed spins was then relaxed in PBE0, as were parallel spins. In PBE0 it lies 214 meV per Fe below them. In r²SCAN itself, the best order with opposed spins lies 311 meV per Fe below parallel spins. The parallel state has little or no gap there.", "r²SCAN had relaxed the crystal to 12.14 Å³ per atom.", "Band gap (PBE0): 4.40 eV, direct, at the zone-boundary point k = (0, 0.5, 0.5). On this structure r²SCAN's gap is 1.72 eV, and direct. Here k is in the reciprocal axes of the conventional cell."]}, "run_times": {"this_calculation": ["r²SCAN single point, 7 runs (20 atoms): from 13 s (90 k-points, light settings) to 20 s (24 k-points, spin-polarised) on 4 vCPUs, summing to 1.9 min.", "r²SCAN single point, 22 runs (spin-polarised): from 6 s (20 atoms, 90 k-points, light settings) to 36 s (20 atoms, 150 k-points) on 16 vCPUs, summing to 5.5 min.", "r²SCAN single point (40 atoms, 48 k-points, spin-polarised, light settings): 4 s on one H100 GPU.", "r²SCAN relaxation (20 atoms, 150 k-points, spin-polarised, 5 steps): 12 s on 16 vCPUs (AMD EPYC).", "r²SCAN relaxation (20 atoms, 36 k-points, spin-polarised, 6 steps): 23 s on 4 vCPUs (AMD EPYC 9R45).", "PBE0 single point, 2 runs (20 atoms, 24 k-points, spin-polarised): 56 s to 1.8 min each on 16 vCPUs (Intel Xeon).", "PBEsol+U single point, 3 runs (20 atoms, 18 k-points, spin-polarised): 10 to 26 s each on 4 vCPUs, summing to 47 s.", "PBE0 single point, 2 runs (20 atoms, 24 k-points, spin-polarised): 2.0 to 5.9 min each on 16 vCPUs.", "PBEsol+U search for the lowest filling of the orbitals (20 atoms, 18 k-points, spin-polarised, light settings): 28 s on 4 vCPUs (Intel Xeon 6975P-C).", "PBE0 relaxation, 2 runs (20 atoms, 24 k-points, spin-polarised, 4 steps): 78 to 93 s each on 16 vCPUs (AMD EPYC).", "r²SCAN single point with band energies, 4 runs (20 atoms, 150 k-points, spin-polarised): from 12 s (bands at 10 k-points) to 62 s (bands at 64 k-points) on 16 vCPUs, summing to 2.3 min.", "PBE0 single point with band energies (20 atoms, 36 k-points, bands at 4 k-points, spin-polarised): 85 s on 16 vCPUs (Intel Xeon).", "Together these used 6.3 vCPU-hours and 4 s of an H100."]}}